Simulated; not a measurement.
{"formula": "Mg2CrV3O8", "space_group": "R-3", "property": "electronic permittivity and Born charges", "method": {"name": "HSE06 perturbation theory, with the ions held, on the structure from r²SCAN+U (U = 1 eV on Cr and 1 eV on V), in its magnetic order", "program": "dft", "known_error": "In our tests of HSE06 on 15 magnetic insulators, beside four in which it gave no value or didn't finish, the electronic permittivity was typically 6% from the measured one, and no crystal's mean error was much over 10%, except in two compounds of Eu, whose values were 20 and 51% too high."}, "notes": ["The indices and the reflectance, at normal incidence, hold well below the gap and above the vibrations, and the polarisability is by Clausius and Mossotti's relation. A single permittivity is a mean over directions, and the single index and the reflectance follow from the mean electronic permittivity. The principal indices are listed lowest first, and the birefringence is their spread.", "Tensors have x along a and y in the plane of a and b, and a Born tensor is that of the atom at its site's listed position, with a row for each direction of the field. An element's sites are numbered in the structure's order.", "The structure's stability wasn't tested in HSE06.", "The remaining notes are on the crystal's structure and ground state.", "In our tests on oxides, the gap in r²SCAN with a U missed measured ones by 0.5 eV on average, and was about as often too wide as too narrow.", "r²SCAN+U can choose the wrong magnetic order, or give one to a crystal that really has none.", "With a U, an order of the d orbitals can distort a crystal far more than it really does."], "caution": "Some of these results are doubtful; see the notes after them.", "values": {"electronic_permittivity": 4.11, "refractive_index": 2.03, "principal_refractive_indices": [2.0, 2.041, 2.041], "birefringence": 0.041, "reflectance_below_the_gap": 0.115, "electronic_polarisability_Å3_per_formula_unit": 18.1, "electronic_permittivity_tensor": [[4.17, 0, 0], [0, 4.17, 0], [0, 0, 4.0]], "born_charges_e": [{"site": "Mg", "mean": 2.22, "tensor": [[2.23, 0.02, 0], [-0.02, 2.23, 0], [0, 0, 2.21]]}, {"site": "Cr", "mean": 2.92, "tensor": [[2.26, -0.07, 0], [0.07, 2.26, 0], [0, 0, 4.24]]}, {"site": "V", "mean": 3.13, "tensor": [[2.37, -0.48, 0.24], [-0.74, 4.36, -0.52], [0.37, -0.56, 2.66]]}, {"site": "O1", "mean": -2.14, "tensor": [[-2.33, -0.2, 0], [0.2, -2.33, 0], [0, 0, -1.77]]}, {"site": "O2", "mean": -2.08, "tensor": [[-1.93, 0.2, 0.12], [0.19, -2.12, 0.05], [0.03, 0.17, -2.18]]}]}, "structure": {"cell": {"a": 5.946, "c": 14.558}, "sites": [["Mg", "6c", 0, 0, 0.3745], ["Cr", "3a", 0, 0, 0], ["V", "9d", 0.5, 0, 0.5], ["O", "6c", 0, 0, 0.2388], ["O", "18f", 0.0274, 0.5053, 0.7516]], "relaxed_in": "r²SCAN+U (U = 1 eV on Cr and 1 eV on V)", "starting_structure": "a guess, made by putting other elements into another crystal's structure, and relaxing or resizing it with learned potentials"}, "ground_state": {"method": "r²SCAN+U", "program": "dft", "energy_above_hull_meV_per_atom": 2, "magnetic_order": "ferrimagnetic"}, "notes_on_the_results": {"notes": ["Where the gap without exact exchange is narrow or closed, as it is here, HSE06's electronic permittivity can be far off.", "The remaining notes are on the crystal's structure and ground state.", "The crystal's structure is within 0.1 Å of space group R-3m.", "The crystal's relaxation began in space group R-3m with 14 atoms in the primitive cell, and didn't keep that symmetry."]}, "run_times": {"this_property": ["HSE06 single point (14 atoms, 4×4×4 k-mesh, spin-polarised): 2.9 min on 16 vCPUs (Intel Xeon).", "HSE06 DFPT permittivity and Born charges with their ground state (14 atoms, 4×4×4 k-mesh, further k-points of its own for the field's response, spin-polarised): 3.2 min on 32 vCPUs (Intel Xeon).", "Together these used 2.5 vCPU-hours."]}}